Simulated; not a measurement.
{"material": "amorphous SiO₂/largely crystalline HfO₂ with an oxide layer of 75% Zr and 25% La", "family": "dipole layers between amorphous silica and largely crystalline hafnia", "design": {"dopant": "La", "codopant": "Zr", "share": 75}, "added_cations_1e14_per_cm2": {"La": 1.81, "Zr": 5.44}, "method": "Learned potentials made this structure. NEP89 quenched the two films, and PET-MAD relaxed them, and then, with every mass set to 25 u, melted the middle of the stack at 5000 K, held it at 3200 K for 4.5 ps, cooled it to 1400 K in 9 ps and then to 100 K, and relaxed it. r²SCAN at 500 eV (PAW, Γ point, dipole correction) then relaxed it for up to 12 steps, towards 0.12 eV/Å. Atoms tagged 0 stayed where the potentials put them, and those tagged 2 moved as one body. The undoped stacks' and crystalline oxides' values were calculated beforehand in the DFT code, with the same PAW files. A threshold shift is the vacuum step of a blank, which is the same stack with a layer of HfO₂, less this stack's.", "check_against_measurements": "This method missed its check: for six elements, differences between mean shifts were 0.32 V off, where 0.25 was allowed and predicting no change gives 0.44. That supports a large change's direction, and not its size. The other quantities are unchecked. No measured shift was compared for Zr.", "limits": "There is no silicon channel, gate metal or fixed charge, and the layer was put at the interface by hand. The potentials have no explicit long-range electrostatics. PET-MAD's energies favour large dipoles more than r²SCAN's do, so it probably exaggerates differences between layers. The slab's free faces can set its gap. The melt's height is fixed by an assumed volume for each oxide, which the added thickness mostly repeats.", "note": "This is one small glass. Its step scatters from glass to glass by 0.6 to 1.2 V, depending on the layer, so only the mean of many is a prediction. A state's shares are as the DFT code divides it among the atoms, and another division would give other shares.", "zero_of_the_shifts": "The blank only adds HfO₂ to HfO₂, which should shift nothing, yet its vacuum step lies 0.26 ± 0.05 V from that of the stack with no layer, for an unknown cause. So the zero of these shifts is unsure by about that much, and those from the blank were mostly more negative than the measured ones. This layer's mean shift is negative from the blank and positive from the stack with no layer, so the calculation doesn't show which way it moves a threshold.", "threshold_shift_of_all_cells_V": {"mean": -0.254, "standard_error": 0.067, "cells": 128, "mean_from_the_stack_with_no_layer": 0.01}, "r2SCAN": {"vacuum_step_hafnia_less_silica_eV": 0.719, "slab_gap_eV": 3.43, "highest_filled_state_shares": {"O": 0.95, "Si": 0.0, "Hf": 0.05, "La": 0.0, "Zr": 0.0}, "lowest_empty_state_shares": {"O": 0.69, "Si": 0.29, "Hf": 0.0, "La": 0.0, "Zr": 0.02}, "threshold_shift_V": -2.341, "largest_force_left_eV_per_angstrom": 0.102, "dopants": {"La": {"effective_coordination_number": 5.19, "oxygen_bond_angstrom": 2.395, "share_of_its_oxygens_on_Si": 0.09, "share_of_its_oxygens_on_Hf": 0.82}, "Zr": {"effective_coordination_number": 5.05, "oxygen_bond_angstrom": 2.055, "share_of_its_oxygens_on_Si": 0.31, "share_of_its_oxygens_on_Hf": 0.62}}, "Si_O_Si_bridges": 42, "oxygens_on_one_Si": 11, "O_O_bonds": 0}, "structure_from_the_learned_potentials": {"cell_angstrom": [10.5, 10.5, 29.0], "elements": "O Si O Si O O O Si Si Si Si O O O O O O O Si O O O O O O O O Si Si O O O Si Si Si Si O O O O O Si O Si Si O O Si O O O Si Si Si O O Si O O O O O O O O O O Si Si O O Si O O O O Hf O Hf O Hf O O O O O O O Hf O O O O Hf O Hf Hf Hf Hf Hf O O O O O O O O Hf Hf O O O O O O O O Hf Hf O O Hf O Hf O O Hf O Hf O Hf O O Hf O Hf O Hf Hf O Hf O O O La La O O O Zr Zr O O O O O O Zr Zr O O O Zr O O Zr", "tags": "11100011011101111000110011011101001011001111000111100000000100000100000112211211111112122112122122112222121111211122211212222222211211212212112211111111111111111111111", "positions_angstrom": [[6.55, 8.028, 13.803], [1.727, 9.202, 12.588], [6.143, 2.87, 9.262], [8.991, 2.382, 6.265], [5.299, 9.043, 7.164], [9.316, 6.219, 5.179], [6.212, 3.616, 14.905], [8.585, 2.545, 11.742], [4.609, 7.704, 7.747], [2.3, 5.085, 11.276], [5.884, 4.351, 9.966], [3.088, 1.784, 10.558], [9.418, 9.768, 7.526], [10.008, 2.052, 12.415], [7.066, 5.397, 9.607], [3.305, 6.376, 11.324], [4.52, 4.992, 9.296], [3.86, 3.095, 8.052], [1.38, 1.75, 6.624], [6.755, 5.609, 5.171], [3.566, 5.079, 14.734], [4.352, 7.818, 9.331], [10.026, 8.776, 5.178], [5.055, 3.831, 5.912], [7.493, 2.277, 12.867], [8.262, 1.797, 10.276], [8.08, 2.36, 7.618], [3.895, 7.847, 10.888], [9.755, 5.447, 11.196], [9.185, 6.868, 11.721], [10.437, 7.407, 7.376], [8.857, 4.158, 11.558], [5.292, 5.45, 5.845], [2.692, 6.386, 6.196], [3.034, 1.402, 9.073], [8.342, 5.941, 8.804], [6.066, 10.489, 12.927], [9.718, 5.552, 9.566], [0.071, 2.704, 6.537], [8.96, 0.892, 5.56], [2.062, 4.439, 9.763], [10.379, 2.266, 14.0], [0.782, 5.383, 11.757], [9.418, 8.456, 11.401], [9.948, 10.167, 6.028], [8.339, 5.241, 7.364], [8.464, 3.611, 5.346], [7.312, 1.779, 8.93], [7.933, 9.069, 11.709], [0.133, 9.083, 12.258], [2.678, 8.849, 11.27], [4.161, 2.634, 6.53], [5.199, 0.071, 7.679], [8.218, 5.172, 5.745], [0.951, 0.298, 6.025], [2.693, 2.35, 5.858], [10.4, 7.28, 5.746], [2.547, 5.174, 7.289], [3.906, 0.121, 8.657], [10.044, 8.723, 9.886], [8.208, 7.57, 8.645], [5.4, 6.366, 7.212], [3.919, 6.022, 5.161], [6.625, 0.3, 8.386], [1.715, 1.569, 8.187], [2.966, 4.006, 12.222], [4.995, 1.237, 6.553], [9.597, 8.398, 8.376], [3.162, 4.442, 8.616], [3.12, 7.67, 7.09], [1.366, 6.71, 5.344], [6.464, 9.012, 12.501], [7.945, 5.924, 19.746], [1.848, 9.741, 23.834], [1.849, 6.243, 23.839], [2.557, 7.535, 18.879], [4.113, 4.353, 19.759], [1.846, 2.741, 23.835], [6.666, 2.621, 18.572], [7.883, 4.018, 17.724], [3.929, 0.867, 19.707], [5.935, 7.937, 18.217], [2.921, 2.691, 19.94], [2.048, 8.267, 13.87], [5.725, 4.235, 11.528], [4.253, 4.494, 21.825], [1.615, 9.699, 16.466], [9.503, 4.499, 21.824], [2.999, 7.992, 23.41], [2.259, 0.934, 18.361], [0.111, 9.977, 19.934], [9.506, 7.991, 21.825], [0.22, 5.989, 20.148], [2.995, 0.992, 23.407], [6.774, 0.994, 22.022], [1.574, 9.424, 18.608], [0.413, 9.741, 22.305], [5.664, 6.243, 22.309], [4.325, 8.226, 19.641], [1.074, 6.199, 18.378], [9.5, 0.998, 21.822], [1.528, 4.494, 22.02], [9.539, 9.745, 23.773], [9.537, 2.746, 23.775], [5.076, 6.25, 20.051], [9.541, 6.243, 23.781], [9.809, 3.576, 14.808], [4.275, 1.922, 13.988], [6.247, 1.523, 14.287], [1.932, 4.356, 15.259], [6.778, 4.494, 22.019], [7.83, 9.363, 16.39], [0.166, 2.687, 20.151], [7.574, 6.271, 16.649], [4.249, 0.993, 21.825], [7.1, 6.243, 23.838], [4.29, 9.744, 23.783], [5.496, 9.892, 20.108], [9.271, 4.475, 19.709], [8.245, 0.994, 23.407], [7.715, 1.865, 15.856], [4.29, 6.241, 23.778], [8.249, 7.992, 23.409], [1.533, 7.992, 22.019], [2.996, 4.491, 23.409], [7.097, 2.745, 23.836], [6.78, 7.992, 22.021], [5.66, 2.744, 22.309], [7.099, 9.742, 23.835], [9.37, 1.082, 19.715], [8.114, 2.74, 19.985], [5.661, 9.742, 22.31], [7.717, 0.665, 18.403], [2.872, 9.695, 20.204], [0.41, 2.744, 22.306], [0.032, 4.391, 18.094], [8.247, 4.494, 23.408], [1.524, 0.992, 22.018], [1.464, 2.866, 18.496], [0.412, 6.244, 22.309], [5.435, 2.717, 20.207], [6.617, 6.024, 18.395], [4.255, 7.999, 21.828], [4.287, 2.743, 23.777], [10.211, 1.432, 17.87], [5.468, 5.326, 13.452], [3.273, 0.763, 16.13], [4.029, 9.596, 17.92], [10.14, 0.913, 14.838], [9.765, 8.069, 14.79], [7.934, 7.56, 15.159], [7.969, 4.206, 15.62], [5.525, 0.156, 15.734], [2.283, 2.977, 16.594], [1.258, 6.028, 16.16], [7.781, 5.683, 14.252], [2.093, 0.235, 12.946], [5.43, 4.353, 18.231], [9.024, 0.553, 16.458], [2.913, 2.014, 12.617], [5.129, 1.372, 18.023], [2.541, 4.774, 18.618], [5.273, 8.21, 11.663], [6.073, 9.945, 17.572], [0.298, 7.96, 17.7], [1.48, 2.696, 13.975], [1.005, 7.992, 15.602]]}, "structure_after_r2SCAN": {"cell_angstrom": [10.5, 10.5, 29.0], "elements": "O Si O Si O O O Si Si Si Si O O O O O O O Si O O O O O O O O Si Si O O O Si Si Si Si O O O O O Si O Si Si O O Si O O O Si Si Si O O Si O O O O O O O O O O Si Si O O Si O O O O Hf O Hf O Hf O O O O O O O Hf O O O O Hf O Hf Hf Hf Hf Hf O O O O O O O O Hf Hf O O O O O O O O Hf Hf O O Hf O Hf O O Hf O Hf O Hf O O Hf O Hf O Hf Hf O Hf O O O La La O O O Zr Zr O O O O O O Zr Zr O O O Zr O O Zr", "tags": "11100011011101111000110011011101001011001111000111100000000100000100000112211211111112122112122122112222121111211122211212222222211211212212112211111111111111111111111", "positions_angstrom": [[6.629, 7.802, 13.758], [1.801, 9.075, 12.591], [6.148, 2.869, 9.214], [8.991, 2.382, 6.265], [5.299, 9.043, 7.164], [9.316, 6.219, 5.179], [6.273, 3.409, 14.98], [8.602, 2.457, 11.73], [4.609, 7.704, 7.747], [2.332, 4.995, 11.3], [5.888, 4.336, 9.944], [3.09, 1.756, 10.552], [9.418, 9.768, 7.526], [10.01, 1.906, 12.373], [7.065, 5.395, 9.602], [3.332, 6.283, 11.302], [4.534, 4.989, 9.261], [3.86, 3.095, 8.052], [1.38, 1.75, 6.624], [6.755, 5.609, 5.171], [3.648, 4.835, 14.798], [4.367, 7.783, 9.324], [10.026, 8.776, 5.178], [5.055, 3.831, 5.912], [7.483, 2.198, 12.826], [8.262, 1.742, 10.252], [8.08, 2.36, 7.618], [3.94, 7.75, 10.89], [9.788, 5.364, 11.172], [9.234, 6.786, 11.706], [10.437, 7.407, 7.376], [8.909, 4.06, 11.514], [5.292, 5.45, 5.845], [2.692, 6.386, 6.196], [3.039, 1.405, 9.065], [8.342, 5.941, 8.804], [6.144, 10.314, 12.942], [9.722, 5.519, 9.543], [0.071, 2.704, 6.537], [8.96, 0.892, 5.56], [2.084, 4.37, 9.771], [10.429, 2.06, 13.956], [0.808, 5.304, 11.741], [9.479, 8.373, 11.408], [9.948, 10.167, 6.028], [8.339, 5.241, 7.364], [8.464, 3.611, 5.346], [7.312, 1.768, 8.924], [7.99, 8.963, 11.705], [0.206, 8.982, 12.254], [2.719, 8.748, 11.245], [4.161, 2.634, 6.53], [5.199, 0.071, 7.679], [8.218, 5.172, 5.745], [0.951, 0.298, 6.025], [2.693, 2.35, 5.858], [10.4, 7.28, 5.746], [2.547, 5.174, 7.289], [3.906, 0.121, 8.657], [10.078, 8.674, 9.881], [8.208, 7.57, 8.645], [5.4, 6.366, 7.212], [3.919, 6.022, 5.161], [6.625, 0.3, 8.386], [1.715, 1.569, 8.187], [2.985, 3.918, 12.252], [4.995, 1.237, 6.553], [9.597, 8.398, 8.376], [3.162, 4.442, 8.616], [3.12, 7.67, 7.09], [1.366, 6.71, 5.344], [6.53, 8.839, 12.504], [7.947, 5.612, 19.696], [1.863, 9.433, 23.754], [1.864, 5.935, 23.758], [2.572, 7.246, 18.782], [4.133, 4.058, 19.683], [1.861, 2.432, 23.754], [6.687, 2.321, 18.521], [7.919, 3.743, 17.709], [3.948, 0.588, 19.653], [5.98, 7.628, 18.139], [2.935, 2.403, 19.876], [2.135, 8.1, 13.833], [5.715, 4.159, 11.492], [4.268, 4.185, 21.744], [1.575, 9.456, 16.406], [9.518, 4.19, 21.743], [3.014, 7.684, 23.33], [2.299, 0.634, 18.299], [0.13, 9.68, 19.861], [9.521, 7.683, 21.745], [0.235, 5.684, 20.059], [3.01, 0.683, 23.327], [6.789, 0.686, 21.941], [1.576, 9.142, 18.541], [0.428, 9.433, 22.225], [5.679, 5.934, 22.229], [4.345, 7.917, 19.544], [1.095, 5.905, 18.305], [9.515, 0.689, 21.742], [1.543, 4.185, 21.94], [9.554, 9.437, 23.693], [9.552, 2.437, 23.694], [5.092, 5.946, 19.958], [9.556, 5.935, 23.7], [9.89, 3.364, 14.782], [4.364, 1.793, 13.959], [6.315, 1.34, 14.298], [1.999, 4.092, 15.25], [6.793, 4.186, 21.938], [7.885, 9.082, 16.324], [0.178, 2.382, 20.066], [7.647, 5.98, 16.599], [4.264, 0.684, 21.744], [7.115, 5.934, 23.757], [4.305, 9.436, 23.702], [5.523, 9.592, 19.989], [9.286, 4.175, 19.632], [8.26, 0.685, 23.326], [7.844, 1.628, 15.766], [4.305, 5.932, 23.698], [8.264, 7.684, 23.328], [1.548, 7.684, 21.938], [3.011, 4.182, 23.328], [7.112, 2.437, 23.755], [6.795, 7.683, 21.94], [5.675, 2.436, 22.228], [7.114, 9.433, 23.755], [9.383, 0.782, 19.653], [8.126, 2.43, 19.924], [5.676, 9.434, 22.229], [7.757, 0.378, 18.31], [2.913, 9.39, 20.096], [0.425, 2.435, 22.225], [0.054, 4.088, 18.0], [8.262, 4.185, 23.328], [1.539, 0.684, 21.938], [1.491, 2.567, 18.436], [0.427, 5.936, 22.228], [5.444, 2.412, 20.131], [6.642, 5.716, 18.334], [4.27, 7.69, 21.747], [4.302, 2.434, 23.697], [10.253, 1.119, 17.803], [5.525, 5.105, 13.518], [3.329, 0.461, 16.092], [4.072, 9.255, 17.764], [10.208, 0.681, 14.751], [9.829, 7.818, 14.696], [8.014, 7.3, 15.126], [8.058, 3.968, 15.622], [5.613, -0.046, 15.692], [2.319, 2.669, 16.536], [1.286, 5.758, 16.089], [7.866, 5.429, 14.204], [2.204, 0.097, 12.946], [5.453, 4.04, 18.157], [9.104, 0.26, 16.383], [2.996, 1.894, 12.616], [5.15, 1.061, 17.977], [2.56, 4.485, 18.549], [5.328, 8.095, 11.639], [6.114, 9.638, 17.534], [0.313, 7.671, 17.612], [1.523, 2.503, 13.907], [1.05, 7.727, 15.555]]}, "run_times": ["melt and quench of 2 cells with the learned potential PET-MAD, 64 runs (167 atoms): 2,457 to 5,868 s each on 4 vCPUs (AMD EPYC, Intel Xeon).", "r²SCAN relaxation, 128 runs (167 atoms): 83 to 925 s each on 16 vCPUs (AMD EPYC, Intel Xeon).", "HSE06 single point, 4 runs (167 atoms): 431 to 597 s each on 16 vCPUs (AMD EPYC)."]}